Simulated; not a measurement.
{"formula": "BiCuO2", "space_group": "P2_1/m", "property": "point defect", "of": {"defect": "Pb on Bi's site"}, "method": {"name": "r²SCAN+rVV10 supercell at one k-point, searched from several starting structures in PBEsol, relaxed in VASP, given its energies by single points in our DFT code, corrected for its size, and set against HSE06's band edges", "program": "VASP 6.6.1 for the supercells' structures, with our DFT code for their energies, our DFT code for the band edges and the permittivity, and pydefect 0.10.1 for the correction", "known_error": "Twenty-four acceptors' levels were 0.26 eV from measured ones on average, and mostly too deep; formation energies were 0.5 eV off for Schottky and Frenkel pairs, nearly all in halides, and a like calculation of neutral oxygen vacancies was 0.8 eV off. All those tests but the oxygen vacancies' had VASP's energies for the supercells, and not our DFT code's. The cells weren't relaxed again in our DFT code, which would usually change the energies only slightly."}, "notes": ["Charges from +1 to −1 were calculated, in a supercell of 64 atoms whose images lie 9.7 Å apart. There, at one mean-value k-point, away from Γ, VASP relaxed seven defect structures with PBEsol, and then, with r²SCAN+rVV10, the best at each charge that the defect held. A relaxation stops, often at its first step in the second functional, once it is predicted to gain under 4 meV more in the first or 8 meV in the second, and that gain is counted. One that runs out of steps may have up to 50 meV left. The size correction (after Kumagai and Oba) uses a static permittivity of 7 to 37 by axis.", "Spin–orbit coupling is left out, and could move a level in the 6p shell of Pb by half an eV or more, though hardly one in its 6s shell.", "Only the nearest neighbours are listed, so longer bonds may be left out.", "The remaining notes are on the crystal's structure and ground state.", "r²SCAN binds monovalent Cu in oxides too weakly against divalent Cu and the metal, by about 0.1 eV for each Cu atom in our test against measurement. So it makes Cu₂O unstable against CuO and Cu, though the real one is stable.", "r²SCAN+rVV10 puts Cu's and Ag's filled d levels too high, so such a compound's gap is typically 0.8 to 1.5 eV too narrow, and can close."], "caution": "Some of these results are doubtful; see the notes after them.", "structure": {"cell": {"a": 6.019, "b": 3.559, "c": 6.624, "beta": 117.71}, "sites": [["Bi", "2e", 0.0864, 0.25, 0.2723], ["Cu", "2e", 0.4667, 0.25, 0.8393], ["O", "2e", 0.1248, 0.25, 0.6964], ["O", "2e", 0.7994, 0.25, 0.9205]], "relaxed_in": "r²SCAN+rVV10", "starting_structure": "a calculated one from the Materials Project"}, "values": {"host_band_gap_eV": 1.83, "stable_charges": [0, -1], "transition_levels": [{"charges": "0/-1", "above_valence_band_eV": 0.04, "below_conduction_band_eV": 1.79, "kind": "shallow acceptor"}], "formation_energy_with_fermi_level_at_valence_band_top_eV": {"0": 1.2, "-1": 1.25}, "formation_energy_with_fermi_level_in_mid_gap_eV": 0.33, "growth_for_these_energies": {"favours_the_defect": "most", "chemical_potentials_from_elements_at_0_K_eV": {"Pb": -0.94, "Bi": -1.04}, "in_equilibrium_with": ["the phases into which the crystal would decompose, in its place", "elemental Cu", "solid Bi₂CuO₄ from the Materials Project", "solid CuO from the Materials Project", "solid PbO from the Materials Project"]}}, "ground_state": {"method": "r²SCAN+rVV10", "program": "our DFT code", "energy_above_hull_meV_per_atom": 63, "magnetic_order": "none"}, "notes_on_the_results": {"notes": ["Aligned by the mean electrostatic potential, HSE06's valence-band top lies 0.66 eV below r²SCAN+rVV10's, and its conduction-band bottom 0.21 eV above r²SCAN+rVV10's, whose gap is 0.96 eV with the supercell's settings. These values leave out spin–orbit coupling, which narrows the ground state's gap by 0.07 eV. Unless it is said below, a deep level stays put while those edges move, so its depth changes by that edge's shift.", "The formation energies and levels are from single points in our DFT code with r²SCAN+rVV10, at the same k-point, on the structures that VASP relaxed: the perfect cell's and the defect's at a charge of −1. The elements' energies are our DFT code's too, as the chemical potentials are. The structures, the spins, the orbitals that decide which states count and the band masses are VASP's. So are r²SCAN's own gap and band edges above. Any other structure's energy is VASP's, plus the two codes' difference at the nearest of those charges.", "The level (0/−1) is shallow: no deeper state of its hole was found by a search that began in PBEsol, and a hydrogen-like model with a calculated band mass of 1.4 free-electron masses binds it by roughly 0.044 eV.", "At a charge of −1, it has 6 O at 2.36 to 2.72 Å, where Bi had 6 O at 2.16 to 2.71 Å.", "These energies put the crystal 63 meV per atom above its competing phases of other formulas, so it is taken as level with them, which narrows the chemical potentials' range or fixes them.", "These further numbers aren't settled. A state at a charge of 0 isn't counted, since some of the charge is in a band. If it is counted, then by r²SCAN+rVV10's own states, at +1, 0 and −1, (0/−1) lies 0.01 eV above the valence-band top. A carrier in a wide orbital is counted from its band edge there, and moves with it from r²SCAN to HSE06. The energy of so spread a hole depends on the cell. At its one k-point, the perfect crystal's highest filled level lies 0.08 eV below the valence-band top.", "O₂ is taken as no richer than at 1000 K and 1 bar, and all else is at 0 K. With the Fermi level less than 0.58 eV below the conduction-band bottom its energy is below zero, so it would form until it had pushed the Fermi level back. No growth is in equilibrium with so unstable a crystal. Its own atoms' chemical potentials are on average 0.06 eV higher than those that are used, and one element's may be many times that, which would shift the formation energies, but not the levels.", "The remaining notes are on the crystal's structure and ground state.", "Learned potentials relaxed some other structures of this formula and put them higher, and DFT didn't calculate them, so one may still be lower."]}, "run_times": {"this_property": ["Our DFT code, r²SCAN single point, 2 runs (8 atoms): 7 s (80 k-points) and 12 s (288 k-points) on 4 vCPUs (AMD EPYC).", "Our DFT code, r²SCAN single point with band energies, 3 runs (8 atoms, 80 k-points): from 9 s (bands at 42 k-points) to 17 s (bands at 153 k-points) on 4 vCPUs (AMD EPYC), summing to 35 s.", "Our DFT code, HSE06 single point with band energies (8 atoms, 128 k-points, bands at 2 k-points): 60 s on 16 vCPUs (AMD EPYC).", "Our DFT code, r²SCAN single point with band energies (8 atoms, 150 k-points, bands at 4 k-points): 9 s on 4 vCPUs (AMD EPYC).", "Our DFT code, r²SCAN DFPT Γ-point phonons, permittivity and Born charges with their ground state (8 atoms, 180 k-points, further k-points of its own for the field's response): 44 s on 16 vCPUs (AMD EPYC).", "pydefect, finite-size charge corrections, 10 runs: 2 to 3 s each on 4 vCPUs, summing to 23 s.", "Our DFT code, r²SCAN+rVV10 single point, 2 runs (64 atoms, 1 k-point): 33 s and 51 s (charged cell) on 4 vCPUs (Intel Xeon).", "Our DFT code, r²SCAN+rVV10 single point with band energies (8 atoms, 150 k-points, bands at 4 k-points): 10 s on 4 vCPUs (Intel Xeon).", "Its runs, timed or not, include those on the perfect crystal, and any on an element, but not those behind its hull of competing phases."]}}